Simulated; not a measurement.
{"formula": "CaLa2PdO6", "space_group": "P2_1/c", "property": "electric field gradients and quadrupole couplings", "method": {"name": "r²SCAN", "program": "dft", "known_error": "In our tests on 74 crystals, 83 quadrupole couplings of various elements lay typically 10% from the measured ones, and within 25% four times in five, though small ones can be far off."}, "notes": ["The gradients are for atoms at rest. Vzz is the tensor's principal value of largest size. A coupling is the size of eQVzz/h, for the isotope's tabulated quadrupole moment Q (Stone, IAEA, INDC(NDS)-0833, 2021). A site's number counts its element's sites in the structure's order.", "The remaining notes are on the crystal's structure and ground state.", "In our tests on compounds of Rh, Ir, Pd, Pt or Au with oxygen or a halogen, the gap in r²SCAN was typically 30 to 50% narrower than HSE06's, which may itself be too wide."], "caution": "Some of these results are doubtful; see the notes after them.", "structure": {"cell": {"a": 5.682, "b": 5.908, "c": 9.891, "beta": 124.59}, "sites": [["Ca", "2a", 0, 0, 0], ["La", "4e", 0.2649, 0.0557, 0.749], ["Pd", "2d", 0.5, 0, 0.5], ["O", "4e", 0.1607, 0.0402, 0.267], ["O", "4e", 0.266, 0.6869, 0.0522], ["O", "4e", 0.3789, 0.2171, 0.06]], "relaxed_in": "r²SCAN", "starting_structure": "a calculated one from the Alexandria database"}, "values": {"sites": {"Ca": {"Vzz_1e21_V_per_m2": -0.55, "asymmetry": 0.54, "isotope": "43Ca", "quadrupole_coupling_size_MHz": 0.539, "highest_NQR_line_MHz": 0.112}, "La": {"Vzz_1e21_V_per_m2": -12.6, "asymmetry": 0.23, "Vzz_axis": "at 68° to its shortest bond (to O)", "isotope": "139La", "quadrupole_coupling_size_MHz": 62.9, "highest_NQR_line_MHz": 13.4}, "Pd": {"Vzz_1e21_V_per_m2": null}, "O1": {"Vzz_1e21_V_per_m2": 10.7, "asymmetry": 0.12, "isotope": "17O", "quadrupole_coupling_size_MHz": 6.63, "highest_NQR_line_MHz": 1.98}, "O2": {"Vzz_1e21_V_per_m2": 10.4, "asymmetry": 0.28, "isotope": "17O", "quadrupole_coupling_size_MHz": 6.46, "highest_NQR_line_MHz": 1.91}, "O3": {"Vzz_1e21_V_per_m2": 10.7, "asymmetry": 0.32, "isotope": "17O", "quadrupole_coupling_size_MHz": 6.64, "highest_NQR_line_MHz": 1.96}}}, "ground_state": {"method": "r²SCAN", "program": "dft", "energy_above_hull_meV_per_atom": 0, "magnetic_order": "none"}, "notes_on_the_results": {"notes": ["In 10²¹ V/m², Vzz comes out as −1.11 (asymmetry 0.87) at Pd. That isn't given as a value, since it's what is left of large parts that cancel, on which our codes have disagreed.", "Where the asymmetry is near 1, Vzz's sign and axis say little."]}, "run_times": {"this_property": ["r²SCAN single point with electric field gradients (20 atoms, 150 k-points): 11 s on 16 vCPUs (Intel Xeon)."]}}